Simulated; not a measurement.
{"formula": "Rb2OsCl4F2", "space_group": "I4/mmm", "property": "magnetic ordering temperature, exchange couplings and magnons", "method": {"name": "r²SCAN+rVV10 fit to collinear orders' energies, with a classical Monte Carlo", "program": "The DFT code and UppASD 6.0.2", "known_error": "On insulators in our tests, it came within a quarter of the measured ordering temperature for 8 of 17, and was mostly too high."}, "notes": ["The couplings are from the energies of collinear orders, with the relaxed crystal held. 12 runs were made, in cells of up to 36 atoms. The k-meshes have 27 to 63 points.", "The magnons are from linear spin-wave theory without anisotropy.", "The Curie–Weiss temperature is much rougher than an ordering temperature, and can have the wrong sign where couplings compete.", "A coupling's neighbours are the number of such pairs that an atom of its first site has, on average.", "With the same couplings, quantum spins S would have mean-field and Curie–Weiss temperatures (S + 1)/S times as large as these classical ones.", "The values leave out spin–orbit coupling.", "The remaining notes are on the crystal's structure and ground state.", "Without a U, the gap in r²SCAN+rVV10 of a compound with moments on an open d shell can be several times too narrow.", "With spin–orbit coupling a gap in r²SCAN+rVV10 is usually too narrow, so it needn't be nearer the real one than the gap without.", "The magnetic orders were compared without spin–orbit coupling, which is strong on Os, and can change which is lowest.", "r²SCAN+rVV10 can choose the wrong magnetic order, or give one to a crystal that really has none."], "caution": "The crystal's structure or ground state is in some doubt; see the notes after the results.", "structure": {"cell": {"a": 6.951, "c": 9.116}, "sites": [["Rb", "4d", 0, 0.5, 0.25], ["Os", "2a", 0, 0, 0], ["Cl", "8h", 0.2396, 0.2396, 0], ["F", "4e", 0, 0, 0.2094]], "relaxed_in": "r²SCAN+rVV10", "starting_structure": "a calculated one, made by putting other elements into a structure from the Materials Project or the Crystallography Open Database and relaxing it with the learned potential PET-OMat"}, "values": {"neel_temperature_K": 7.7, "mean_field_temperature_K": 10, "curie_weiss_temperature_K": -13, "model_keeps_the_order": true, "magnon_bandwidth_meV": 3.0, "fastest_magnon_speed_km_per_s": 2.1, "slowest_magnon_speed_km_per_s": 1.4, "mean_spins_with_what_they_induce_μB": {"Os": 2.0}, "chief_couplings": [{"pair": "Os–Os", "distance_Å": 6.7, "neighbours": 8, "spins": "opposed", "J_meV": -0.38}, {"pair": "Os–Os", "distance_Å": 6.95, "neighbours": 4, "spins": "parallel", "J_meV": -0.09}, {"pair": "Os–Os", "distance_Å": 9.12, "neighbours": 2, "spins": "parallel", "J_meV": -0.01}]}, "ground_state": {"method": "r²SCAN+rVV10", "program": "dft", "energy_above_hull_meV_per_atom": 7, "magnetic_order": "antiferromagnetic"}, "notes_on_the_results": {"notes": ["They are fitted to E = −Σ J e·e over pairs of unit vectors, so a positive J favours parallel spins. There are 3 couplings, out to 9.1 Å, which take in those of longer bonds. The fit misses the energies by 0.00 meV per spin, where those energies span 3.1 meV per spin.", "All of one atom's couplings add up to: Os +2.67 meV. In such a sum each counts as positive where it favours this order. In the model, parallel spins lie 3.1 meV per spin above this order, with the structure held.", "In the model this order is stable against every small turn, so no spiral, canting or other order lies lower.", "The remaining notes are on the crystal's structure and ground state.", "By the formula's charges, its Os has four 5d electrons, and in an octahedron spin–orbit coupling usually leaves such an ion with no moment (J = 0). So the real crystal may well have no moments on Os, and no order of them. In our tests K₂OsBr₆ and Ba₂YIrO₆ kept their moments even with the coupling, though both are really non-magnetic (Warzanowski et al., doi:10.1103/PhysRevB.108.125120, 2023; and Hammerath et al., arXiv:1707.06027, 2017)."]}, "run_times": {"this_property": ["r²SCAN+rVV10 single point, 12 runs (spin-polarised): from 7 s (18 atoms, 50 k-points) to 28 s (36 atoms, 32 k-points) on 16 vCPUs, summing to 2.8 min.", "UppASD, classical Heisenberg Monte Carlo temperature scan with the model's ground state and spin waves (2 spins and 14 couplings per cell, supercells of some thousands of spins): 24 s on 16 vCPUs (AMD EPYC).", "Together these used 51 vCPU-minutes."]}}